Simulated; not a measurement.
{"formula": "Ba3Lu2O5Se", "space_group": "P4/mmm", "property": "electric field gradients and quadrupole couplings", "method": {"name": "r²SCAN", "program": "dft", "known_error": "In our tests on 74 crystals, 83 quadrupole couplings of various elements lay typically 10% from the measured ones, and within 25% four times in five, though small ones can be far off."}, "notes": ["The gradients are for atoms at rest. Vzz is the tensor's principal value of largest size. A coupling is the size of eQVzz/h, for the isotope's tabulated quadrupole moment Q (Stone, IAEA, INDC(NDS)-0833, 2021). A site's number counts its element's sites in the structure's order.", "Spin–orbit coupling is left out, which can move the gradients at and beside Lu. In our tests it moved some heavy elements' by next to nothing, and Bi's in Bi₂Se₃ by over half.", "The remaining notes are on the crystal's structure and ground state.", "The gap in r²SCAN is typically 20 to 30% too narrow, by our tests."], "caution": "Some of these results are doubtful; see the notes after them.", "values": {"sites": {"Ba1": {"Vzz_1e21_V_per_m2": 1.04, "asymmetry": 0.0, "isotope": "137Ba", "quadrupole_coupling_size_MHz": 5.94, "highest_NQR_line_MHz": 2.97}, "Ba2": {"Vzz_1e21_V_per_m2": 6.33, "asymmetry": 0.0, "isotope": "137Ba", "quadrupole_coupling_size_MHz": 36.1, "highest_NQR_line_MHz": 18.0}, "Lu": {"Vzz_1e21_V_per_m2": 34.7, "asymmetry": 0.0, "isotope": "175Lu", "quadrupole_coupling_size_MHz": 2932, "highest_NQR_line_MHz": 628}, "O1": {"Vzz_1e21_V_per_m2": -1.78, "asymmetry": 0.0, "Vzz_axis": "along c (towards a neighbouring Lu)", "isotope": "17O", "quadrupole_coupling_size_MHz": 1.1, "highest_NQR_line_MHz": 0.33}, "O2": {"Vzz_1e21_V_per_m2": 2.02, "asymmetry": 0.85, "Vzz_axis": "along c", "isotope": "17O", "quadrupole_coupling_size_MHz": 1.25, "highest_NQR_line_MHz": 0.339}, "Se": {"Vzz_1e21_V_per_m2": 7.27, "asymmetry": 0.0}}}, "structure": {"cell": {"a": 4.326, "c": 11.508}, "sites": [["Ba", "1a", 0, 0, 0], ["Ba", "2g", 0, 0, 0.3451], ["Lu", "2h", 0.5, 0.5, 0.1802], ["O", "1c", 0.5, 0.5, 0], ["O", "4i", 0, 0.5, 0.2031], ["Se", "1d", 0.5, 0.5, 0.5]], "relaxed_in": "r²SCAN", "starting_structure": "a calculated one, made by putting other elements into a structure from the Materials Project or the Crystallography Open Database and relaxing it with the learned potential PET-OMat"}, "ground_state": {"method": "r²SCAN", "program": "dft", "energy_above_hull_meV_per_atom": 0, "magnetic_order": "none"}, "notes_on_the_results": {"notes": ["By Löwdin's projections, O1's p orbital along the axis of Vzz holds 1.65 electrons, and the two across it 1.66 each on average; O2's p orbital along the axis of Vzz holds 1.65 electrons, and the two across it 1.67 each on average. These counts move charge from anions to cations, so they compare only between sites with like neighbours, and to about 0.03 electron. In our tests an imbalance of under 0.2 electron followed the gradient poorly.", "Where the asymmetry is near 1, Vzz's sign and axis say little."]}, "run_times": {"this_property": ["r²SCAN single point with electric field gradients (11 atoms, 196 k-points): 24 s on 4 vCPUs (Intel Xeon).", "r²SCAN single point (11 atoms, 196 k-points): 29 s on 4 vCPUs (Intel Xeon).", "Together these used 3.5 vCPU-minutes."]}}